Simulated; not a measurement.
{"formula": "LiAgRhF6", "space_group": "P-31c", "property": "plasma frequency and Fermi velocity", "method": {"name": "r²SCAN", "program": "The DFT code and BoltzTraP2 26.3.1", "known_error": "In our tests on 28 metals, its plasma frequencies missed the measured ones by 13% in the median and were mostly too high, most of all in the magnets Fe and FeSn, at 1.7 and 2.6 times the measured."}, "notes": ["BoltzTraP2 interpolated the bands from 2118 irreducible k-points. The sums over the Fermi surface are at 300 K, without spin–orbit coupling. The plasma frequency is Drude's, unscreened. All electrons are taken to have one mean free path λ, which isn't calculated. Correlations that make electrons heavier are left out.", "These are the figures of the magnetic order that is given, and can change much with that order.", "The remaining notes are on the crystal's structure and ground state.", "Without a U, r²SCAN can turn an insulating oxide or halide with moments into a metal.", "r²SCAN can give a metal moments that are too large, or that the real one lacks, and can choose the wrong order."], "caution": "The crystal's structure or ground state is in some doubt; see the notes after the results.", "structure": {"cell": {"a": 5.168, "c": 9.814}, "sites": [["Li", "2c", "1/3", "2/3", 0.25], ["Ag", "2b", 0, 0, 0], ["Rh", "2d", "2/3", "1/3", 0.25], ["F", "12i", 0.0109, 0.3657, 0.6398]], "relaxed_in": "r²SCAN", "starting_structure": "a calculated one from the Alexandria database"}, "values": {"plasma_frequency_eV": 1.16, "rms_fermi_velocity_1e5_m_per_s": 1.35, "resistivity_times_mean_free_path_1e-16_ohm_m2": 52.9, "lowest_plasma_frequency_eV": 0.97, "highest_plasma_frequency_eV": 1.47, "resistivity_times_mean_free_path_along_best_axis_1e-16_ohm_m2": 35.1, "resistivity_times_mean_free_path_along_worst_axis_1e-16_ohm_m2": 70.8, "spin_polarisation_of_current_percent": -100}, "ground_state": {"method": "r²SCAN", "program": "dft", "energy_above_hull_meV_per_atom": 0, "magnetic_order": "ferromagnetic"}, "notes_on_the_results": {"notes": ["The plasma frequency is 0.97 eV in the ab plane and 1.47 along c, with a root mean square of 1.16.", "The resistivity times λ is 70.8 × 10⁻¹⁶ Ω m² in the ab plane and 35.1 along c, with a harmonic mean of 52.9.", "The mean plasma frequency is 0.00 eV for the majority spin and 1.16 eV for the minority spin, which add in squares. In these sums the two spins have 0.00 and 0.36 states per eV and atom. With one relaxation time, the current's spin polarisation is 100%, in favour of the minority spin.", "The remaining notes are on the crystal's structure and ground state.", "The Ag and Rh ions lie on a symmetry axis and, by a rough count from the net moment, may have their d level partly filled, and no run started from a Jahn–Teller distortion that alternates from ion to ion. So r²SCAN could have missed a gap that needs such a distortion, or an order of the orbitals or charges.", "The ground state leaves out spin–orbit coupling, which is strong on Rh, and can change or remove the moments, and with them the order and any gap."]}, "run_times": {"this_property": ["r²SCAN single point with band energies, 14 runs (18 atoms, 500 k-points, spin-polarised): from 25 s (bands at 50 k-points) to 2.6 min (bands at 320 k-points) on 16 vCPUs, summing to 14 min.", "BoltzTraP2, band interpolation and Boltzmann transport, 5 runs (18 atoms, 12 bands): from 3 s (50 irreducible k-points) to 28 s (2,118 irreducible k-points) on 4 vCPUs (Intel Xeon), summing to 45 s.", "Together these used 3.9 vCPU-hours."]}}